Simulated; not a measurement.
{"material": "amorphous WO₃", "defect": "interstitial Li", "method": "These results are calculated by density functional theory, in the hybrid HSE06 unless a key names another functional. The film is modelled by 6 periodic cells, with no surface, which were chosen from 7 for a low energy and a wide gap. First the learned potential PET-MAD-S 1.6 quenched them from the melt at about 70 K/ps, with springs to keep hot anions from pairing. r²SCAN then aged each by keeping whichever of over 100 local disturbances lowered it, and r²SCAN+rVV10 relaxed it to zero stress. Plain r²SCAN then relaxed its atoms once more. Each site is a random hollow of a cell. The film only relaxes about the defect, and isn't melted or annealed with it, so an impurity that was there during growth may be bonded otherwise. The search can move the defect by a bond or more, and to another place at each charge. Our plane-wave PAW DFT code relaxed each charge at fixed volume and spin, first in r²SCAN (500 eV) from distorted starts and from the neighbouring charges' structures, and then in HSE06 (450 eV) from the best of those, at Γ. Spin–orbit coupling and zero-point motion are left out. Charged cells have Kumagai and Oba's correction, and vertical levels that of Gake et al., both in our own code, with the film's dielectric constants from perturbation theory in r²SCAN, at Γ in one to three of its cells.", "known_error": "In our tests, mostly on vacancies, H and main-group guests in oxides and nitrides, a site's thermodynamic level in HSE06 moved by 0.05 eV in VASP at the same structures (root mean square), by 0.2 in a cell four times as large, and by 0.2 with 60% more starts, which moved a mean of six sites by 0.1. Most hardly moved, and a few by 1 eV or more. Those starts moved HSE06's vertical levels by 0.4 eV, and formation energies in both HSE06 and r²SCAN by 0.2, apart from two sites in Si₃N₄. Where we compared them, HSE06's gaps of such cells lay from about 1.5 eV under measured ones (SiO₂ and AlN) to about 1 over (Nb₂O₅), so whether a level near an edge is in a real film's gap isn't settled.", "check_against_measurements": "In HSE06, eleven vertical levels in amorphous oxides were 0.9 eV from measured absorption, photoemission and detrapping energies (root mean square), which misses our bar of 0.6, though an absorption also has the attraction that these leave out. The error in a change was 1.2 eV, against 2.1 for predicting none. HSE06's thermodynamic levels in two silicate glasses failed against redox potentials in melts: under 80% of pairs were in order, and changes were worse than predicting none. A melt compensates each charge and these cells don't, and the errors follow the defect's charge, by about 1 eV for each unit.", "definitions": "A level is the Fermi level at which two relaxed charges are equal in energy, whatever barrier lies between them. A vertical level keeps the atoms of its first charge, and has no attraction between electron and hole. Each method's edges are its own highest filled and lowest empty levels of the same cell with nothing added. They can be tail states, and they and the film's own traps can lie on the miscoordinated atoms that a fast quench leaves. U is the level at which a charge gains an electron less that at which it loses one. It is given only at sites where every carrier is on or beside the defect, and the spin on the Li changes in both steps with no bond between anions made or broken, so its mean needn't be the difference of the mean levels. A carrier counts as spread if under about half of it lies in a sphere of 15 atoms' volume. So small a cell can't hold a shallow, hydrogen-like state. A state with no unpaired electron is spin-restricted. Each method has its own state of each charge, which is the lowest that it found, except that one with a spread carrier has to be 0.7 eV lower to count, and one with a carrier trapped elsewhere 0.5 eV. Charges that weren't tried can be lower, as the film itself can trap further carriers. A bond is any contact within 0.45 Å of the covalent radii's sum that no third atom bridges at over 80°. Formation energies have the Fermi level at the method's own valence edge, and exchange atoms with bcc Li. They leave out what the glass itself gained, where undoing the defect shows a gain. If the Li held all the change, its formal valence would be the charge.", "charges_tried": ["+1", "0"], "sites": 6, "levels": [{"charges": "+1/0", "above_valence_edge_in_hse06_ev": {"mean": 3.33, "standard_deviation": 0.16, "sites": 6}, "below_conduction_edge_in_hse06_ev": {"mean": 0.44, "standard_deviation": 0.06, "sites": 6}, "above_valence_edge_by_site_in_hse06_ev": [3.45, 3.41, 3.19, 3.48, 3.09, 3.35], "above_valence_edge_in_r2scan_ev": {"mean": 2.55, "standard_deviation": 0.16, "sites": 6}, "notes_on_hse06": ["At all 6 sites a carrier lies mainly on the film's atoms beyond the defect's first neighbours at charge 0, in a trap that the film has anyway or that the defect made."]}], "states_in_hse06": [{"charge": "+1", "sites_where_it_is_the_lowest_of_the_charges_tried_somewhere_in_the_gap": 6, "sites_by_unpaired_electrons": {"0": 6}, "bonds_of_the_added_Li": {"O": {"mean_number": 3.0, "mean_length_angstrom": 1.96}}, "formation_energy_in_r2scan_ev": {"mean": -5.44, "standard_deviation": 0.34, "sites": 6}}, {"charge": "0", "sites_by_where_its_carriers_lie": {"some trapped elsewhere in the film": 6}, "sites_where_it_is_the_lowest_of_the_charges_tried_somewhere_in_the_gap": 6, "sites_by_unpaired_electrons": {"1": 6}, "sites_by_element_with_most_spin": {"W": 6}, "spin_on_the_added_Li_where_the_state_has_unpaired_electrons": {"mean": 0.0, "standard_deviation": 0.0, "sites": 6}, "bonds_of_the_added_Li": {"O": {"mean_number": 3.2, "mean_length_angstrom": 1.98}}, "formation_energy_in_r2scan_ev": {"mean": -2.89, "standard_deviation": 0.33, "sites": 6}}], "film": {"cells": 6, "atoms_in_a_cell": {"O": 81, "W": 27}, "atoms_of_all_its_cells_by_number_of_bonds_in_r2scan": {"O": {"1": 110, "2": 355, "3": 20, "4": 1}, "W": {"4": 9, "5": 70, "6": 83}}, "density_in_r2scan_rvv10_g_per_cm3": 5.28, "static_dielectric_constant_in_r2scan": 15.91, "electronic_dielectric_constant_in_r2scan": 3.56, "gap_in_hse06_ev": 3.77, "gap_in_r2scan_ev": 2.71, "cells_found_to_trap_one_hole_stably_with_nothing_added_in_hse06": "6 of 6", "level_of_that_hole_above_valence_edge_in_hse06_ev": {"mean": 0.99, "standard_deviation": 0.1, "sites": 6}, "cells_found_to_trap_one_electron_stably_with_nothing_added_in_hse06": "6 of 6", "level_of_that_electron_above_valence_edge_in_hse06_ev": {"mean": 3.38, "standard_deviation": 0.18, "sites": 6}}, "run_times": ["a batch of r²SCAN relaxations in our DFT code, 58 runs (108 to 109 atoms): 14 to 1,174 s each on 16 vCPUs (AMD EPYC, Intel Xeon).", "a batch of HSE06 relaxations in our DFT code, 24 runs (108 to 109 atoms): 61 to 939 s each on 16 vCPUs (AMD EPYC)."]}